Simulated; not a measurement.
{"formula": "Ba2Ge2Bi", "space_group": "P4/mbm", "property": "Bader charges", "method": {"name": "r²SCAN+rVV10, with Bader's analysis of the density", "program": "our DFT code", "known_error": "In our tests on over 100 crystals, our DFT code's and VASP's mean charges of an element differed by 0.01 e in the median, and by about 0.3 e at most, in perchlorates, where our DFT code's match a calculation with all the electrons."}, "notes": ["A Bader charge is not an oxidation state: in a salt it's usually smaller, and in an alloy it also counts how the atoms share the space.", "Our own script averages the atoms' charges, and gives any maximum of the density on a bond between two like atoms of a non-metal or metalloid to those atoms.", "Electrons between the atoms, as in an electride, count as an atom's unless the density has a maximum there.", "The values leave out spin–orbit coupling."], "structure": {"cell": {"a": 8.032, "c": 4.94}, "sites": [["Ba", "4g", 0.1822, 0.6822, 0], ["Ge", "4h", 0.39, 0.89, 0.5], ["Bi", "2b", 0, 0, 0.5]], "relaxed_in": "r²SCAN+rVV10", "starting_structure": "a calculated one from the Alexandria database"}, "values": {"mean_charges_e": {"Ba": 1.2, "Ge": -0.93, "Bi": -0.55}, "mean_basin_volumes_Å3": {"Ba": 28.4, "Ge": 30.8, "Bi": 40.9}}, "ground_state": {"method": "r²SCAN+rVV10", "program": "our DFT code", "energy_above_hull_meV_per_atom": 114, "magnetic_order": "none"}, "run_times": {"this_property": ["Our DFT code, r²SCAN+rVV10 single point with Bader charges (10 atoms, 252 k-points): 53 s on 4 vCPUs (Intel Xeon)."]}}